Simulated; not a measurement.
{"formula": "Ca2RhAg", "space_group": "P4/mmm", "property": "orbital make-up of the electronic states", "method": {"name": "r²SCAN, with Löwdin's projections of the states", "program": "our DFT code", "known_error": "In our tests on 61 crystals, our DFT code and VASP agreed within 0.05 eV on a centre and 1 point on a share nine times in ten, but another choice of orbitals often changes a share by 10 to 60% of itself, and typically moves a centre by 0.1 eV, or by 0.3 for an early metal's d and 0.7 for a metal's p."}, "notes": ["Our DFT code projects the states on free atoms' orbitals, made orthogonal by Löwdin's method, and our own script averages over energy, so counts and shares are approximate.", "A shell's centre is the mean energy of the middle 80% of its filled states, over all its element's atoms, and its marks are the means around their 10% and 90% points. Its count includes its share of the bonds, so a formally empty shell has one too.", "Energies are from the Fermi level, and states are counted down to −12 eV. A shell may have gaps between its marks, so its centre is a mean and needn't be a level. Weight in a distant band can pull a mark far out, and the centre too.", "Densities of states are of both spins, and are converged to about 5%, except beside narrow peaks and in dips. Those at the Fermi level are averaged over about 0.1 eV, so beside a steep edge they take in its tail.", "The empty d shell of Ca is projected on for the shares, and not for the counts.", "The d shell of Ca is wide enough to take in part of the neighbours' states, so its weight at the Fermi level can be too high."], "caution": "Some of these results are doubtful; see the notes after them.", "values": {"filled_shells": {"Rh 4d": {"electrons_per_atom": 9.0, "centre_eV": -1.69, "lower_mark_eV": -2.4, "upper_mark_eV": -1.0}, "Ag 4d": {"electrons_per_atom": 9.9, "centre_eV": -5.08, "lower_mark_eV": -5.4, "upper_mark_eV": -4.8}}, "states_at_the_fermi_level_per_eV_per_atom": 0.26, "mean_states_per_eV_per_atom_in_ranges_from_the_fermi_level": {"−1.5 to 0 eV": 0.84, "−0.3 to 0 eV": 0.27, "0 to 0.3 eV": 0.29, "0 to 1.5 eV": 0.52}, "shares_at_the_fermi_level_percent": {"Ca 3d": 35, "Rh 4d": 20, "Ag 4d": 1, "the rest": 44}, "states_at_the_fermi_level_per_eV_per_atom_of_its_element": {"Ca 3d": 0.18, "Rh 4d": 0.21, "Ag 4d": 0.013}}, "structure": {"cell": {"a": 3.452, "c": 7.442}, "sites": [["Ca", "2g", 0, 0, 0.2237], ["Rh", "1c", 0.5, 0.5, 0], ["Ag", "1d", 0.5, 0.5, 0.5]], "relaxed_in": "r²SCAN", "starting_structure": "a calculated one from the Alexandria database"}, "ground_state": {"method": "r²SCAN", "program": "our DFT code", "energy_above_hull_meV_per_atom": 24, "magnetic_order": "none"}, "notes_on_the_results": {"notes": ["Within 1.5 eV of the Fermi level the density of states, per eV and atom and averaged over about 0.1 eV, is highest (2.27) at −1.35 eV. It stays above half of that from −2.23 to −1.12 eV, which reaches beyond those 1.5 eV. Within 1.5 eV of the Fermi level it is lowest (0.26) at +0.05 eV.", "The rest of the states lies in shells that aren't named, such as most elements' outer s, or in no orbital, as between the atoms. At the Fermi level it is so large that the named shells are a poor description. Most metals' empty p shells aren't projected on, so their neighbours' counts and shares take in part of that weight.", "The remaining notes are on the crystal's structure and ground state.", "Learned potentials relaxed some other structures of this formula and put them higher, and DFT didn't calculate them, so one may still be lower."]}, "run_times": {"this_property": ["Our DFT code, r²SCAN single point with density of states, 2 runs (4 atoms, 500 k-points, 3,249-point k-mesh for the density of states): 19 to 20 s each on 4 vCPUs (AMD EPYC).", "Of these, the runs added for the analysis of the shells (methods run: r²SCAN) used 76 vCPU-seconds.", "Of these, the runs added for the analysis of the Fermi level (methods run: r²SCAN) used 80 vCPU-seconds.", "A calculation may also rest on runs that weren't added for it."]}}